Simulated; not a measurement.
{"formula": "CrCoAl5", "space_group": "P4/mmm", "property": "relaxed structure and formation energy", "method": {"name": "r²SCAN", "program": "dft", "known_error": "On magnetic metals in our tests, it missed measured formation enthalpies by 0.08 eV per atom and volumes by 2% on average. Its competing phases and elements may have used any of our builds. Put on one zero, their energies agreed within 0.13 meV per atom in nine of ten, but about one magnetic run in fifty ended in another state."}, "notes": ["A learned potential took the relaxation's first steps, and DFT finished it. No distortion of lower symmetry was looked for, except any that an order of spins or orbitals brings, so the crystal may be unstable against one.", "The hull is built from a list of measured and predicted phases of these elements, in the same method. Most of those were relaxed by a learned potential and then loosely by DFT, which in a few left the potential's cell as it was.", "In our tests the cohesive energies of 22 transition metals missed by 0.4 eV per atom on average, and a compound carries its elements' errors in proportion.", "The states at the Fermi level are averaged over about 0.1 eV.", "A label such as Al1 counts that element's sites, in the structure's order.", "The formation energy is relative to antiferromagnetic bcc Cr, ferromagnetic fcc Co (lower in r²SCAN than its usual form) and fcc Al.", "Our list of phases has no other structure of this formula, so none was compared.", "r²SCAN puts the magnetic metals Cr, Fe and Co too low in energy beside many of their compounds, so one that has been made can seem unstable, most of all where that element is among its competing phases. In our tests, the formation energies of CoSb, Co₂P, Zr₂Co, HfCo₂, FeGe, FeSi and Cr₃Si lay about 0.1 to 0.2 eV per atom above measured ones, but those of Pt's alloys with Cr or Fe (CrPt₃, FePt, FePt₃ and Fe₃Pt) lay about as far below.", "r²SCAN can give a metal moments that are too large, or that the real one lacks, and can choose the wrong order."], "values": {"formation_energy_eV_per_atom": -0.253, "energy_above_hull_meV_per_atom": 53, "cohesive_energy_eV_per_atom": 3.99, "band_gap_eV": 0.0, "states_at_fermi_level_per_eV_per_atom": 0.34, "unenhanced_sommerfeld_coefficient_mJ_per_K2_per_mol_of_atoms": 0.8, "density_g_per_cm3": 3.94, "volume_Å3_per_atom": 14.81, "magnetic_order": "ferromagnetic", "kind_of_order_is_decided_in_this_method": true, "net_moment_μB_per_formula_unit": 3.39, "dimensions_of_bonding": 3, "is_polar": false, "nearest_neighbours_Å": {"Co–Al": 2.41, "Al–Al": 2.6, "Cr–Al": 2.75}, "neighbours": {"Cr": "12 Al (8 at 2.75 and 4 at 2.86 Å)", "Co": "8 Al at 2.41 Å [cube]", "Al1": "8 Al at 2.75 Å and 4 Cr at 2.86 Å [cuboctahedron]", "Al2": "2 Co at 2.41 Å, 7 Al (1 at 2.60, 2 at 2.75 and 4 at 2.86 Å) and 2 Cr at 2.75 Å"}, "shortest_distances_of_other_pairs_Å": {"Cr–Co": 3.17}, "lowest_mixture_of_other_formulas": [{"formula": "Co2Al5", "space_group": "P6_3/mmc", "share_of_atoms": 0.5, "formation_energy_eV_per_atom": -0.408, "structure_is_from": "the Materials Project"}, {"formula": "CrAl3", "space_group": "I4/mmm", "share_of_atoms": 0.429, "formation_energy_eV_per_atom": -0.201, "structure_is_from": "the Materials Project"}, {"formula": "CrAl", "space_group": "Pm-3m", "share_of_atoms": 0.071, "formation_energy_eV_per_atom": -0.232, "structure_is_by_analogy": true}], "energy_above_that_mixture_meV_per_atom": 53}, "structure": {"cell": {"a": 4.046, "c": 6.332}, "sites": [["Cr", "1a", 0, 0, 0], ["Co", "1b", 0, 0, 0.5], ["Al", "1c", 0.5, 0.5, 0], ["Al", "4i", 0, 0.5, 0.2946]], "relaxed_in": "r²SCAN", "before_relaxation": {"source": "a calculated one from the Alexandria database", "space_group": "P4/mmm", "cell": {"a": 4.056, "c": 6.326}, "sites": [["Cr", "1a", 0, 0, 0], ["Co", "1b", 0, 0, 0.5], ["Al", "1c", 0.5, 0.5, 0], ["Al", "4i", 0, 0.5, 0.2918]]}}, "run_times": {"relaxation_and_ground_state": ["The learned potential PET-OMat, first guess at the structure, which DFT may not use (7 atoms): 8 s on 4 vCPUs (AMD EPYC).", "r²SCAN single point, 11 runs (spin-polarised): from 5 s (7 atoms, 96 k-points) to 21 s (7 atoms, 864 k-points) on 4 vCPUs, summing to 2.2 min.", "r²SCAN single point, 6 runs (spin-polarised): from 7 s (14 atoms, 256 k-points, light settings) to 15 s (28 atoms, 216 k-points) on 16 vCPUs (AMD EPYC), summing to 66 s.", "r²SCAN relaxation, 3 runs (spin-polarised): from 9 s (7 atoms, 384 k-points, 5 steps) to 17 s (28 atoms, 100 k-points, 6 steps) on 16 vCPUs (AMD EPYC), summing to 36 s.", "r²SCAN single point with band energies (7 atoms, 864 k-points, bands at 209 k-points, spin-polarised): 8 s on 16 vCPUs (AMD EPYC).", "Together these used 39 vCPU-minutes."]}}